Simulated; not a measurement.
{"formula": "Lu", "space_group": "P6_3/mmc", "property": "relaxed structure and ground state", "method": {"name": "optB88-vdW", "program": "VASP 6.6.1", "in_general": "The crystal is relaxed with density functional theory in VASP, a plane-wave PAW code, using optB88-vdW, a nonlocal van der Waals functional, with spin. DFT starts from a learned potential's guess (PET-MAD or PET-OMat) where that lies near the starting structure, and from the starting structure too where the guess goes far. A few collinear magnetic orders are tried wherever a moment survives, and the relaxation keeps the starting symmetry unless such an order lowers it. All this is at 0 K, for perfectly ordered crystals, without zero-point energy, spin–orbit coupling or a Hubbard U. VASP gives the energies, forces and stresses, and our own optimiser moves the atoms and the cell, with the stress corrected for the finite cutoff."}, "structure": {"cell": {"a": 3.473, "c": 5.389}, "sites": [["Lu", "2c", "1/3", "2/3", 0.25]], "relaxed_in": "optB88-vdW", "starting_structure": "a measured one from the Crystallography Open Database", "before_relaxation": {"space_group": "P6_3/mmc", "cell": {"a": 3.51, "c": 5.567}, "sites": [["Lu", "2c", "1/3", "2/3", 0.25]]}}, "values": {"volume_Å3_per_atom": 28.15, "density_g_per_cm3": 10.32, "formation_energy_eV_per_atom": 0.0, "band_gap_eV": 0.0, "magnetic_order": "none"}, "measured": ["Measured at an unlisted temperature: a = 3.510 Å and c = 5.567 Å (Harris and Raynor, Journal of the Less-Common Metals 17, 336, 1969; COD 1538083). The relaxed volume is 5.2% smaller."], "notes_on_the_results": {"notes": ["Relaxed Lu: space group P6_3/mmc, 2 atoms in the primitive cell, 28.15 Å³ per atom, 10.32 g/cm³", "Neighbours: Lu has 12 Lu (6 at 3.36 and 6 at 3.47 Å) [anticuboctahedron].", "Formation energy: 0.000 eV per atom, from hcp Lu (space group P6_3/mmc).", "Magnetism: no moments. No lower state came from starting with parallel or opposed spins.", "Band gap (optB88-vdW): none, so it is a metal. The density of states at the Fermi level, averaged over about 0.1 eV, is 1.62 per eV per atom."]}, "run_times": {"this_calculation": ["VASP, optB88-vdW single point, 7 runs (light settings): from 22 s (2 atoms, 108 k-points, spin-polarised) to 1.7 min (4 atoms, 504 k-points, spin-polarised) on 16 vCPUs, summing to 5.4 min.", "The learned potential PET-OMat, finite-difference Hessian to precondition DFT's relaxation, 2 runs (2 atoms): 10 to 13 s each on 4 vCPUs (Intel Xeon).", "VASP, optB88-vdW relaxation, 2 runs (2 atoms): 1.7 min (1,008 k-points, 6 steps) and 2.5 min (2,250 k-points, 3 steps) on 16 vCPUs (Intel Xeon).", "VASP, optB88-vdW single point with band energies (2 atoms, 968 k-points, bands at 174 k-points): 47 s on 16 vCPUs (AMD EPYC).", "Together these used 2.8 vCPU-hours."]}}